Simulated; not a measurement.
{"formula": "Ag4ICl8", "space_group": "C2/m", "property": "magnetic ground state among collinear orders", "method": {"name": "r²SCAN+rVV10", "program": "dft", "known_error": "On oxides and halides that come out as metals without a U in our tests, it told rightly whether a magnet has a net moment or is an antiferromagnet in 25 of 44, and gave moments to 32 of 38 that have no magnetic order. Its competing phases and elements may have used any of our builds. Put on one zero, their energies agreed within 0.13 meV per atom in nine of ten, but about one magnetic run in fifty ended in another state."}, "notes": ["The moments are spins alone, and a site's is that within a sphere whose radius is about 0.4 of its atom's shortest bond.", "A label such as Ag3 counts that element's sites, in the structure's order.", "The values with spin–orbit coupling rest on a further run, with no atom moved and the spins started along c. All the others leave it out.", "Without a U, r²SCAN+rVV10 can turn an insulating oxide or halide with moments into a metal.", "r²SCAN+rVV10 can give a metal moments that are too large, or that the real one lacks, and can choose the wrong order."], "caution": "Some of these results are doubtful; see the notes after them.", "values": {"magnetic_order": "antiferromagnetic", "kind_of_order_is_decided_in_this_method": false, "net_moment_μB_per_formula_unit": 0.0, "site_moments_μB": {"Ag3": [0.2, -0.2], "Cl1": [0.13, -0.13], "Cl2": [0.11, -0.11]}, "with_spin_orbit": {"sizes_of_spin_moments_μB": {"Ag": {"from": 0.0, "to": 0.2}}}, "without_it_on_the_same_k_points": {"sizes_of_spin_moments_μB": {"Ag": {"from": 0.0, "to": 0.2}}}, "list_of_orders": [{"order": "the ground state's order (spins opposed in none of the Ag3–Ag3 pairs at 3.64 Å, all at 6.86 Å and all at 7.65 Å)", "energy_meV_per_magnetic_atom": -2.3}, {"order": "parallel spins", "energy_meV_per_magnetic_atom": 0}, {"order": "spins opposed in none of the Ag3–Ag3 pairs at 3.64 Å, none at 6.86 Å and all at 7.65 Å", "energy_meV_per_magnetic_atom": 0.2}, {"order": "spins opposed in all of the Ag3–Ag3 pairs at 3.64 Å, none at 6.86 Å and none at 7.65 Å", "energy_meV_per_magnetic_atom": 2.8}]}, "structure": {"cell": {"a": 13.728, "b": 7.288, "c": 7.94, "beta": 118.27}, "sites": [["Ag", "2a", 0, 0, 0], ["Ag", "2b", 0, 0.5, 0], ["Ag", "4e", 0.25, 0.25, 0], ["I", "2c", 0, 0, 0.5], ["Cl", "4i", 0.2142, 0, 0.184], ["Cl", "4i", 0.2997, 0, 0.8197], ["Cl", "8j", 0.0073, 0.2503, 0.7314]], "relaxed_in": "r²SCAN+rVV10", "starting_structure": "a calculated one from the Alexandria database"}, "ground_state": {"method": "r²SCAN+rVV10", "program": "dft", "energy_above_hull_meV_per_atom": 51}, "notes_on_the_results": {"notes": ["By their coarse meshes of k-points, the list's energies can be several meV off.", "The magnetic order is undecided, since the lowest states are too close to rank with confidence. One of them has a net moment of 1.0 μB per formula unit, and the values are for another. Spins are parallel out to 3.64 Å, and opposed in all of the Ag3–Ag3 pairs at 6.86 Å and in none at 7.29 Å. The spins form alternating (100) layers, 6.0 Å apart.", "This is the lowest state found from 16 collinear starts. The list's distances and energies, per magnetic atom, are from rougher runs with fewer k-points, on the structure relaxed from parallel spins. With the full k-points, and relaxed only where that promised a gain, this state lies 0.8 meV per magnetic atom below parallel spins. Relaxing this order promised next to no gain, so its structure is the one to which the parallel start relaxed. The list leaves out further states, from +6.6 up. The atoms that count as magnetic here are half of the Ag.", "The ground state's Fermi level lies about 0.2 eV below a gap of about 0.8 eV, with 2 holes between them for every 26 atoms."]}}